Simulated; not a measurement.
{"formula": "NiP2", "space_group": "Pnnm", "property": "Bader charges", "method": {"name": "r²SCAN, with Bader's analysis of the density", "program": "our DFT code", "known_error": "In our tests on over 100 crystals, our DFT code's and VASP's mean charges of an element differed by 0.01 e in the median, and by about 0.3 e at most, in perchlorates, where our DFT code's match a calculation with all the electrons."}, "notes": ["A Bader charge is not an oxidation state: in a salt it's usually smaller, and in an alloy it also counts how the atoms share the space.", "Our own script averages the atoms' charges, and gives any maximum of the density on a bond between two like atoms of a non-metal or metalloid to those atoms.", "Electrons between the atoms, as in an electride, count as an atom's unless the density has a maximum there."], "values": {"mean_charges_e": {"Ni": 0.17, "P": -0.09}, "mean_basin_volumes_Å3": {"Ni": 10.4, "P": 15.4}}, "structure": {"cell": {"a": 4.364, "b": 5.449, "c": 3.461}, "sites": [["Ni", "2a", 0, 0, 0], ["P", "4g", 0.2002, 0.3789, 0]], "relaxed_in": "r²SCAN", "starting_structure": "a calculated one from the Alexandria database"}, "ground_state": {"method": "r²SCAN", "program": "our DFT code", "energy_above_hull_meV_per_atom": 0, "magnetic_order": "none"}, "run_times": {"this_property": ["Our DFT code, r²SCAN single point with Bader charges (6 atoms, 1,078 k-points): 41 s on 4 vCPUs (Intel Xeon)."]}}